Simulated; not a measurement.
{"formula": "Ba5Ti2N6", "space_group": "P-1", "property": "Bader charges", "method": {"name": "r²SCAN, with Bader's analysis of the density", "program": "our DFT code", "known_error": "In our tests on over 100 crystals, our DFT code's and VASP's mean charges of an element differed by 0.01 e in the median, and by about 0.3 e at most, in perchlorates, where our DFT code's match a calculation with all the electrons."}, "notes": ["A Bader charge is not an oxidation state: in a salt it's usually smaller, and in an alloy it also counts how the atoms share the space.", "Our own script averages the atoms' charges, and gives any maximum of the density on a bond between two like atoms of a non-metal or metalloid to those atoms.", "The remaining notes are on the crystal's structure and ground state.", "The gap in r²SCAN is typically 20 to 30% too narrow, by our tests."], "structure": {"cell": {"a": 6.545, "b": 9.454, "c": 9.835, "alpha": 106.36, "beta": 101.72, "gamma": 108.92}, "sites": [["Ba", "2i", 0.0368, 0.224, 0.047], ["Ba", "2i", 0.1589, 0.3626, 0.446], ["Ba", "2i", 0.1936, 0.4835, 0.8594], ["Ba", "2i", 0.207, 0.9463, 0.3972], ["Ba", "2i", 0.4247, 0.0905, 0.8753], ["Ti", "2i", 0.4451, 0.6529, 0.3081], ["Ti", "2i", 0.469, 0.7426, 0.7081], ["N", "2i", 0.2331, 0.7453, 0.795], ["N", "2i", 0.2431, 0.6625, 0.1493], ["N", "2i", 0.2549, 0.1987, 0.6659], ["N", "2i", 0.2632, 0.0665, 0.1767], ["N", "2i", 0.3744, 0.7174, 0.4964], ["N", "2i", 0.4557, 0.4369, 0.2733]], "relaxed_in": "r²SCAN", "starting_structure": "a calculated one from the Materials Project"}, "values": {"mean_charges_e": {"Ba": 1.34, "Ti": 1.91, "N": -1.75}, "mean_basin_volumes_Å3": {"Ba": 26.1, "Ti": 8.8, "N": 18.8}}, "ground_state": {"method": "r²SCAN", "program": "our DFT code", "energy_above_hull_meV_per_atom": 0, "magnetic_order": "none"}, "run_times": {"this_property": ["Our DFT code, r²SCAN single point with Bader charges (26 atoms, 80 k-points): 28 s on 16 vCPUs (AMD EPYC)."]}}